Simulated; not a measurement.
{"formula": "ScGe3", "space_group": "Cmcm", "property": "Bader charges", "method": {"name": "r²SCAN, with Bader's analysis of the density", "program": "our DFT code", "known_error": "In our tests on over 100 crystals, our DFT code's and VASP's mean charges of an element differed by 0.01 e in the median, and by about 0.3 e at most, in perchlorates, where our DFT code's match a calculation with all the electrons."}, "notes": ["Sites are numbered by element in the order of the structure's list, and are given only where an element's atoms differ by 0.05 e or more.", "A Bader charge is not an oxidation state: in a salt it's usually smaller, and in an alloy it also counts how the atoms share the space.", "Our own script averages the atoms' charges, and gives any maximum of the density on a bond between two like atoms of a non-metal or metalloid to those atoms.", "Electrons between the atoms, as in an electride, count as an atom's unless the density has a maximum there."], "structure": {"cell": {"a": 3.878, "b": 19.889, "c": 3.831}, "sites": [["Sc", "4c", 0, 0.0812, 0.25], ["Ge", "4c", 0, 0.4585, 0.25], ["Ge", "4c", 0, 0.6865, 0.25], ["Ge", "4c", 0, 0.812, 0.25]], "relaxed_in": "r²SCAN", "starting_structure": "a calculated one from the Alexandria database"}, "values": {"mean_charges_e": {"Sc": 1.51, "Ge": -0.5}, "charges_of_unlike_sites_e": {"Ge1": -0.94, "Ge2": -0.3, "Ge3": -0.27}, "mean_basin_volumes_Å3": {"Sc": 11.3, "Ge": 20.8}}, "ground_state": {"method": "r²SCAN", "program": "our DFT code", "energy_above_hull_meV_per_atom": 63, "magnetic_order": "none"}, "run_times": {"this_property": ["Our DFT code, r²SCAN single point with Bader charges (8 atoms, 640 k-points): 28 s on 4 vCPUs (AMD EPYC)."]}}